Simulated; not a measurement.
{"formula": "Y6PdTe2", "space_group": "P-62m", "property": "orbital make-up of the electronic states", "method": {"name": "r²SCAN+rVV10, with Löwdin's projections of the states", "program": "our DFT code", "known_error": "In our tests on 61 crystals, our DFT code and VASP agreed within 0.05 eV on a centre and 1 point on a share nine times in ten, but another choice of orbitals often changes a share by 10 to 60% of itself, and typically moves a centre by 0.1 eV, or by 0.3 for an early metal's d and 0.7 for a metal's p."}, "notes": ["Our DFT code projects the states on free atoms' orbitals, made orthogonal by Löwdin's method, and our own script averages over energy, so counts and shares are approximate.", "A shell's centre is the mean energy of the middle 80% of its filled states, over all its element's atoms, and its marks are the means around their 10% and 90% points. Its count includes its share of the bonds, so a formally empty shell has one too.", "Energies are from the Fermi level, and states are counted down to −12 eV, or −17 for Y 4d, Te 5s and Te 5p. A shell may have gaps between its marks, so its centre is a mean and needn't be a level. Weight in a distant band can pull a mark far out, and the centre too.", "Densities of states are of both spins, and are converged to about 5%, except beside narrow peaks and in dips. Those at the Fermi level are averaged over about 0.1 eV, so beside a steep edge they take in its tail.", "The rest of the states lies in shells that aren't named, such as most elements' outer s, or in no orbital, as between the atoms. Most metals' empty p shells aren't projected on, so their neighbours' counts and shares take in part of that weight.", "The d shell of Y is wide enough to take in part of the neighbours' states, so its weight in the filled states and at the Fermi level can be too high.", "These states are calculated without spin–orbit coupling, which would split Te 5p."], "caution": "The crystal's structure or ground state is in some doubt; see the notes after the results.", "values": {"filled_shells": {"Y 4d": {"electrons_per_atom": 2.1, "centre_eV": -1.64, "lower_mark_eV": -5.2, "upper_mark_eV": -0.2}, "Pd 4d": {"electrons_per_atom": 9.2, "centre_eV": -3.66, "lower_mark_eV": -4.0, "upper_mark_eV": -3.4}, "Te 5s": {"electrons_per_atom": 1.6, "centre_eV": -12.52, "lower_mark_eV": -12.8, "upper_mark_eV": -11.5}, "Te 5p": {"electrons_per_atom": 4.4, "centre_eV": -4.37, "lower_mark_eV": -5.3, "upper_mark_eV": -2.7}}, "states_at_the_fermi_level_per_eV_per_atom": 0.84, "mean_states_per_eV_per_atom_in_ranges_from_the_fermi_level": {"−1.5 to 0 eV": 0.81, "−0.3 to 0 eV": 0.93, "0 to 0.3 eV": 0.88, "0 to 1.5 eV": 0.82}, "shares_at_the_fermi_level_percent": {"Y 4d": 83, "Pd 4d": 2, "Te 5p": 2, "the rest": 13}, "states_at_the_fermi_level_per_eV_per_atom_of_its_element": {"Y 4d": 1.04, "Pd 4d": 0.17, "Te 5s": 0.007, "Te 5p": 0.057}}, "structure": {"cell": {"a": 8.401, "c": 3.977}, "sites": [["Y", "3f", 0.4023, 0, 0], ["Y", "3g", 0.7544, 0, 0.5], ["Pd", "1a", 0, 0, 0], ["Te", "2d", "1/3", "2/3", 0.5]], "relaxed_in": "r²SCAN+rVV10", "starting_structure": "a calculated one from the Alexandria database"}, "ground_state": {"method": "r²SCAN+rVV10", "program": "our DFT code", "energy_above_hull_meV_per_atom": 22, "magnetic_order": "ferromagnetic", "kind_of_order_is_decided_in_this_method": false}, "notes_on_the_results": {"notes": ["Within 1.5 eV of the Fermi level the density of states, per eV and atom and averaged over about 0.1 eV, is highest (1.09) at +1.25 eV. Within 1.5 eV of the Fermi level it is lowest (0.37) at the lower end of that range.", "The remaining notes are on the crystal's structure and ground state.", "Another structure of this formula, one from the Materials Project in space group Pnma, lies 20 meV per atom below the crystal.", "The magnetic order is undecided, since the lowest states are too close to rank with confidence. DFT often gives a metal weak moments that the real one lacks, so this one's may not be real.", "In its magnetic order, a distortion strains the crystal by up to 0.4% and shifts atoms by up to 0.01 Å, which is averaged out in the structure that is given."]}, "run_times": {"this_property": ["Our DFT code, r²SCAN+rVV10 single point with density of states (9 atoms, 225 k-points, 1,377-point k-mesh for the density of states, spin-polarised): 2.1 min on 16 vCPUs (AMD EPYC)."]}}